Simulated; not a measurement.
{"formula": "Ti2PdPt3", "space_group": "Cmmm", "property": "plasma frequency and Fermi velocity", "method": {"name": "r²SCAN", "program": "The DFT code and BoltzTraP2 26.3.1", "known_error": "In our tests on 28 metals, its plasma frequencies missed the measured ones by 13% in the median and were mostly too high, most of all in the magnets Fe and FeSn, at 1.7 and 2.6 times the measured."}, "notes": ["BoltzTraP2 interpolated the bands from 961 irreducible k-points. The sums over the Fermi surface are at 300 K, without spin–orbit coupling. The plasma frequency is Drude's, unscreened. All electrons are taken to have one mean free path λ, which isn't calculated. Correlations that make electrons heavier are left out.", "These are the figures of the magnetic order that is given, and can change much with that order.", "The remaining notes are on the crystal's structure and ground state.", "r²SCAN can give a metal moments that are too large, or that the real one lacks, and can choose the wrong order."], "structure": {"cell": {"a": 3.966, "b": 11.89, "c": 3.849}, "sites": [["Ti", "4i", 0, 0.338, 0], ["Pd", "2a", 0, 0, 0], ["Pt", "2c", 0.5, 0, 0.5], ["Pt", "4j", 0, 0.169, 0.5]], "relaxed_in": "r²SCAN", "starting_structure": "a calculated one from the Alexandria database"}, "values": {"plasma_frequency_eV": 3.51, "rms_fermi_velocity_1e5_m_per_s": 3.65, "resistivity_times_mean_free_path_1e-16_ohm_m2": 17.2, "lowest_plasma_frequency_eV": 3.0, "highest_plasma_frequency_eV": 4.2, "resistivity_times_mean_free_path_along_best_axis_1e-16_ohm_m2": 12.3, "resistivity_times_mean_free_path_along_worst_axis_1e-16_ohm_m2": 24.4, "spin_polarisation_of_current_percent": -6}, "ground_state": {"method": "r²SCAN", "program": "dft", "energy_above_hull_meV_per_atom": 54, "magnetic_order": "ferromagnetic"}, "notes_on_the_results": {"notes": ["The plasma frequency is 4.20 eV along c, 3.22 along a and 3.00 along b, with a root mean square of 3.51.", "The resistivity times λ is 12.3 × 10⁻¹⁶ Ω m² along c, 19.3 along a and 24.4 along b, with a harmonic mean of 17.2.", "The mean plasma frequency is 2.40 eV for the majority spin and 2.56 eV for the minority spin, which add in squares. In these sums the two spins have 0.40 and 0.13 states per eV and atom, with root-mean-square velocities of 2.89 and 5.32 × 10⁵ m/s. With one relaxation time, the current's spin polarisation is 6%, in favour of the minority spin."]}, "run_times": {"this_property": ["r²SCAN single point with band energies, 6 runs (6 atoms, 1,080 k-points, spin-polarised): from 14 s (bands at 149 k-points) to 21 s (bands at 375 k-points) on 16 vCPUs (AMD EPYC), summing to 1.8 min.", "BoltzTraP2, band interpolation and Boltzmann transport, 3 runs (6 atoms): from 13 s (12 bands, 149 irreducible k-points) to 17 s (13 bands, 961 irreducible k-points) on 4 vCPUs (AMD EPYC), summing to 43 s.", "Together these used 31 vCPU-minutes."]}}